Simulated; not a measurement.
{"formula": "BaZnNiF7", "space_group": "P2_1/c", "property": "effective masses", "method": {"name": "r²SCAN+U without spin–orbit coupling or phonons, as the bare bands' conductivity masses, averaged over each edge's carriers at 300 K", "program": "The DFT code and BoltzTraP2 26.3.1"}, "notes": ["A carrier's mass is the harmonic mean over directions.", "The distance to the next band is the least at one k-point, among the states within 0.1 eV of the edge.", "A density-of-states mass is that of one band with both spins which would hold as many carriers.", "The moments are held in their order, which a real crystal may have lost at 300 K. Another order, even of nearly the same energy, can halve or double a heavy mass.", "These masses can depend strongly on the U, and with the same U two codes differed by a quarter in one of our tests. Real carriers in such a crystal may hop as small polarons, which are left out.", "Coordinates of k are in the reciprocal axes of the conventional cell.", "The remaining notes are on the crystal's structure and ground state.", "In our tests on five chlorides and bromides, the gap in r²SCAN with a U was up to 1.5 eV too narrow. We have tested no fluoride, whose gap may be several eV too narrow.", "r²SCAN+U can choose the wrong magnetic order, or give one to a crystal that really has none."], "caution": "Some of these results are doubtful; see the notes after them.", "structure": {"cell": {"a": 5.516, "b": 9.851, "c": 9.371, "beta": 92.44}, "sites": [["Ba", "4e", 0.24, 0.1859, 0.498], ["Zn", "4e", 0.1998, 0.6005, 0.309], ["Ni", "4e", 0.3045, 0.6138, 0.6878], ["F", "4e", 0.0283, 0.7044, 0.7519], ["F", "4e", 0.1277, 0.5455, 0.1167], ["F", "4e", 0.1298, 0.0519, 0.1295], ["F", "4e", 0.2451, 0.6878, 0.5126], ["F", "4e", 0.3758, 0.5468, 0.8598], ["F", "4e", 0.3971, 0.0563, 0.876], ["F", "4e", 0.4819, 0.7193, 0.2527]], "relaxed_in": "r²SCAN+U (U = 2.4 eV on Ni)", "starting_structure": "a calculated one from the Materials Project"}, "values": {"electron_mass_mₑ": 12, "electron_masses_by_direction_mₑ": {"at 16° from the normal to the ab plane": 6.7, "along b": 17, "at 16° from a": 21}, "electron_density_of_states_mass_mₑ": 8.0, "effective_density_of_conduction_states_at_300_K_per_cm3": 5.7e+20, "conduction_bottom_at": "near k = (0.1, 0, 0.36)", "distance_to_the_next_conduction_band_of_its_spin_eV": 0.0, "distance_to_the_conduction_bottom_of_the_other_spin_eV": 1.58, "hole_mass_mₑ": 6.1, "hole_masses_by_direction_mₑ": {"along b": 3.7, "at 9° from a": 6.2, "at 9° from the normal to the ab plane": 18}, "hole_density_of_states_mass_mₑ": 5.8, "effective_density_of_valence_states_at_300_K_per_cm3": 3.5e+20, "valence_top_at": "near k = (0.1, 0, 0.36)", "distance_to_the_next_valence_band_of_its_spin_eV": 0.0, "distance_to_the_valence_top_of_the_other_spin_eV": 0.13}, "ground_state": {"method": "r²SCAN+U", "program": "dft", "energy_above_hull_meV_per_atom": 14, "magnetic_order": "ferromagnetic", "kind_of_order_is_decided_in_this_method": false}, "notes_on_the_results": {"notes": ["The gap of these bands, 1.04 eV, is well under HSE06's, 2.94, but HSE06 can overstate the gaps of such compounds, so either may be the nearer.", "The remaining notes are on the crystal's structure and ground state.", "The magnetic order is undecided, since the lowest states are too close to rank with confidence.", "The gap depends on the order: in r²SCAN+U and on the same k-points, another state, with opposed spins and no net moment, has a gap that is 0.10 eV wider."], "on_the_method": {"known_error": "We have no test on magnets or on bands as narrow as its electrons' and holes', whose masses depend strongly on the functional and the U, and whose real carriers often hop as small polarons."}}, "run_times": {"this_property": ["r²SCAN+U single point with band energies, 10 runs (40 atoms, 84 k-points, spin-polarised): from 38 s (bands at 2 k-points) to 2.7 min (bands at 160 k-points) on 16 vCPUs, summing to 19 min.", "BoltzTraP2, band interpolation and Boltzmann transport (40 atoms, 16 bands, 467 irreducible k-points): 6 s on 4 vCPUs (Intel Xeon).", "Together these used 5.0 vCPU-hours."]}}